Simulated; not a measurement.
{"formula": "AgGaSe2", "space_group": "I-42d", "property": "the elastic constants, and the bulk, shear and Young's moduli", "method": {"name": "small strains, starting from the crystal as relaxed in AM05", "program": "VASP 6.6.1", "run_in": "AM05", "as_run": ["VASP strained the relaxed crystal, in AM05."], "in_general": "The cell is strained slightly along each independent direction, its atoms are relaxed, and the elastic constants are read from the stresses, in the ground state's own method and magnetic order. The moduli are Hill's means for a dense polycrystal at 0 K. They say how a perfect crystal gives at first, and nothing of when it yields or breaks. Our DFT code, VASP or ABINIT gives the forces and stresses, and our own scripts fit the constants to them. Outside our DFT code they also relax the atoms, and they correct VASP's stress for its cutoff."}, "notes": ["VASP strained the relaxed crystal, in AM05."], "structure": {"cell": {"a": 5.937, "c": 11.145}, "sites": [["Ag", "4a", 0, 0, 0], ["Ga", "4b", 0, 0, 0.5], ["Se", "8d", 0.2758, 0.25, 0.125]], "relaxed_in": "AM05", "starting_structure": "a measured one from the Crystallography Open Database"}, "values": {"bulk_modulus_in_GPa": 57, "shear_modulus_in_GPa": 20, "Young's_modulus_in_GPa": 53}, "notes_on_the_results": {"notes": ["Elastic constants in GPa (atoms relaxed under strains of about 1%, x along a and y in the plane of a and b): C₁₁ = 76.1, C₁₂ = 49.3, C₁₃ = 48.2, C₃₃ = 68.8, C₄₄ = 25.4, C₆₆ = 29.5.", "A polycrystal, by Hill's mean: bulk modulus 56.8 GPa, shear modulus 19.7 GPa, Young's modulus 53.0 GPa, Poisson's ratio 0.34."]}, "run_times": {"this_calculation": ["The learned potential PET-OMat, finite-difference Hessian to precondition DFT's relaxation, 5 runs (8 atoms): 7 to 11 s each on 4 vCPUs (AMD EPYC), summing to 49 s.", "VASP, AM05 relaxation in a fixed cell for the elastic constants, 5 runs (8 atoms, 12×12×12 k-mesh): from 4.2 min (1 step) to 47 min (4 steps) on 16 vCPUs, summing to 1.9 h.", "VASP, AM05 single point for the elastic constants (8 atoms, 12×12×12 k-mesh): 4.3 min on 16 vCPUs (AMD EPYC).", "Together these used 32 vCPU-hours."]}}